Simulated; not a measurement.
{"formula": "BN", "space_group": "P6_3/mmc", "property": "point defect", "of": {"defect": "Al on B's site"}, "method": {"name": "HSE06 supercell at one k-point, with the atoms relaxed from where r²SCAN+rVV10 left them after a search in PBEsol, and corrected for its size, with r²SCAN+rVV10's changes of energy in a larger supercell of 200 atoms", "program": "VASP 6.6.1, with our DFT code for the band gap and the permittivities, and pydefect 0.10.1 for the correction", "known_error": "This sort of defect wasn't checked systematically, but donors' levels deeper than 0.1 eV were 0.3 eV from measured ones on average, and anion vacancies' 0.5 eV; it binds localised holes less deeply than our study in r²SCAN, by up to 2 eV in the widest gaps; those tests had no larger supercell and no relaxation in the hybrid."}, "notes": ["Charges from +2 to −2 were calculated, in a supercell of 96 atoms whose images lie 9.9 Å apart. There, at one mean-value k-point, away from Γ, VASP relaxed twelve defect structures with PBEsol, and then, with r²SCAN+rVV10, the best at each charge that the defect held. A relaxation stops, often at its first step in the second functional, once it is predicted to gain under 4 meV more in the first or 8 meV in the second, and that gain is counted. One that runs out of steps may have up to 50 meV left. The size correction (after Kumagai and Oba) uses a static permittivity of 3.2 to 6.3 by axis.", "An electron that might trap itself beside it wasn't sought.", "The remaining notes are on the crystal's structure and ground state.", "The gap in r²SCAN+rVV10 is typically 20 to 30% too narrow, by our tests."], "caution": "Some of these results are doubtful; see the notes after them.", "values": {"stable_charges": null, "transition_levels": null}, "structure": {"cell": {"a": 2.501, "c": 6.526}, "sites": [["B", "2c", "1/3", "2/3", 0.25], ["N", "2d", "1/3", "2/3", 0.75]], "relaxed_in": "r²SCAN+rVV10", "starting_structure": "a measured one from the Crystallography Open Database"}, "ground_state": {"method": "r²SCAN+rVV10", "program": "our DFT code", "energy_above_hull_meV_per_atom": 0, "magnetic_order": "none"}, "notes_on_the_results": {"notes": ["VASP then relaxed the perfect cell and five of the defect's structures in HSE06, on the same lattice but without dispersion forces. The perfect cell's atoms hardly moved. The valence-band top is the perfect cell's highest level, moved by r²SCAN's step from its k-point to the true top, and the gap of 5.5 eV is HSE06's by our DFT code.", "With r²SCAN+rVV10, VASP also relaxed the states that are stable or nearly so in a larger supercell, of 200 atoms whose images lie 12.5 Å apart, and corrected them likewise. That changed their energies by −0.07 eV at +1, +0.02 eV at 0, −0.03 eV at −1 and −0.21 eV at −2. HSE06 wasn't run in that cell, and its energies at those charges are given the same changes.", "Its levels in HSE06 aren't settled, since the study in r²SCAN, with self-interaction taken out, traps a hole on it, and the hybrid binds it less than that study does, and by under 0.6 eV if at all, starting from a structure from that study.", "Counting from the valence-band top, the study from r²SCAN+rVV10's energies, in the same gap, has (+1/0) at 0.59 eV; (0/−2) at 4.99 eV. That study's energy at a charge of +1 isn't plain r²SCAN's, whose self-interaction tends to spread a carrier. The trapped hole's energy is taken from its orbital, as calculated in the same structure without that carrier.", "These further numbers aren't settled. By HSE06's own states, at +1, 0, −1 and −2, (+1/0) lies 0.05 eV above the valence-band top, and (0/−2) lies 0.47 eV below the conduction-band bottom."]}, "run_times": {"this_property": ["Our DFT code, r²SCAN single point, 2 runs (4 atoms): 3 s (324 k-points) and 7 s (1,350 k-points) on 4 vCPUs.", "Our DFT code, r²SCAN single point with band energies, 4 runs (4 atoms): from 2 s (720 k-points, bands at 4 k-points) to 4 s (324 k-points, bands at 140 k-points) on 4 vCPUs, summing to 12 s.", "Our DFT code, HSE06 single point with band energies (4 atoms, 192 k-points, bands at 6 k-points): 12 s on 16 vCPUs (AMD EPYC).", "Our DFT code, r²SCAN DFPT Γ-point phonons, permittivity and Born charges with their ground state (4 atoms, 324 k-points, 324-point k-mesh for the density and further k-points of its own for the field's response): 8 s on 4 vCPUs (Intel Xeon 6975P-C).", "pydefect, finite-size charge corrections, 24 runs: 2 to 5 s each on 4 vCPUs, summing to 60 s.", "Its runs, timed or not, include those on the perfect crystal, and the semilocal search for the defect's structures."]}}